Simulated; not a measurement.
{"formula": "LaInO3", "space_group": "Pnma", "property": "relaxed structure and ground state", "method": {"name": "B3LYP", "program": "dft", "in_general": "The crystal is relaxed with density functional theory in a plane-wave PAW code, using B3LYP, a hybrid functional that was fitted to molecules, with a fifth of exact exchange, with spin. DFT starts from a learned potential's guess (PET-MAD or PET-OMat) where that lies near the starting structure, and from the starting structure too where the guess goes far. A few collinear magnetic orders are tried wherever a moment survives, and the relaxation keeps the starting symmetry unless such an order lowers it. All this is at 0 K, for perfectly ordered crystals, without zero-point energy, spin–orbit coupling, a Hubbard U or long-range dispersion forces. Here r²SCAN relaxes each crystal first and searches its magnetic orders. B3LYP then relaxes it again on a coarser k-mesh, and its energy is corrected to the usual mesh by the change that r²SCAN shows between the two. In HSE06, where we tested it, that leaves an error of about 2 meV per atom in an insulator, and up to 20 in a metal. Where both functionals give a crystal no moments and a gap of over 0.15 eV, and r²SCAN shows that the coarser mesh displaces its structure, that is corrected in the same way."}, "structure": {"cell": {"a": 6.001, "b": 8.34, "c": 5.778}, "sites": [["La", "4c", 0.0541, 0.25, 0.4842], ["In", "4a", 0, 0, 0], ["O", "4c", 0.4518, 0.25, 0.6159], ["O", "8d", 0.198, 0.5614, 0.6962]], "relaxed_in": "B3LYP", "starting_structure": "a measured one from the Crystallography Open Database", "before_relaxation": {"space_group": "Pnma", "cell": {"a": 5.94, "b": 8.216, "c": 5.723}, "sites": [["La", "4c", 0.0551, 0.25, 0.4831], ["In", "4a", 0, 0, 0], ["O", "4c", 0.471, 0.25, 0.615], ["O", "8d", 0.209, 0.5623, 0.692]]}}, "values": {"volume_Å3_per_atom": 14.46, "density_g_per_cm3": 6.93, "formation_energy_eV_per_atom": -2.711, "band_gap_eV": 4.41, "least_direct_gap_eV": 4.41, "magnetic_order": "none"}, "measured": ["Measured at 295 K: a = 5.940 Å, b = 8.216 Å and c = 5.723 Å (Park et al., Acta Crystallographica C, 2003; COD 2013696). The relaxed volume is 3.5% larger. In the measured cell, the relaxed fractional coordinates put every atom within 0.12 Å of its measured place."], "notes_on_the_results": {"notes": ["Relaxed LaInO₃: space group Pnma, 20 atoms in the primitive cell, 14.46 Å³ per atom, 6.93 g/cm³", "Neighbours: La has 8 O at 2.39 to 3.00 Å [1 more O at 3.52 Å]. In has 6 O (2 at 2.18, 2 at 2.20 and 2 at 2.21 Å) [InO₆ octahedron]. O1 has 2 In at 2.21 Å and 2 La at 2.39 and 2.51 Å. O2 has 2 In at 2.18 and 2.20 Å (144° apart) and 3 La (1 at 2.42, 1 at 2.73 and 1 at 3.00 Å). The shortest La–In distance is 3.39 Å.", "Formation energy: −2.711 eV per atom, from double hcp La (space group P6_3/mmc), tetragonal In (space group I4/mmm) and O₂ molecules.", "Magnetism: no moments.", "r²SCAN had relaxed the crystal to 14.08 Å³ per atom.", "Band gap (B3LYP): 4.41 eV, direct, at Γ. On this structure r²SCAN's gap is 3.29 eV, and direct."]}, "run_times": {"this_calculation": ["r²SCAN single point (20 atoms, 36 k-points, spin-polarised): 3 s on one H100 GPU.", "r²SCAN single point, 3 runs (20 atoms): from 11 s (18 k-points) to 24 s (150 k-points) on 4 vCPUs, summing to 52 s.", "r²SCAN relaxation (20 atoms, 36 k-points, 6 steps): 4 s on one H100 GPU.", "B3LYP relaxation (20 atoms, 18 k-points, 7 steps): 48 s on 16 vCPUs (AMD EPYC).", "r²SCAN single point with band energies (20 atoms, 36 k-points, bands at 72 k-points): 8 s on 16 vCPUs (AMD EPYC).", "r²SCAN single point with band energies (20 atoms, 36 k-points, bands at 4 k-points): 8 s on 4 vCPUs (AMD EPYC).", "B3LYP single point with band energies (20 atoms, 24 k-points, bands at 2 k-points): 25 s on 16 vCPUs (Intel Xeon).", "Together these used 26 vCPU-minutes and 6 s of an H100."]}}